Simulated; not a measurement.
{"formula": "Fr2RbAmCl6", "space_group": "Fm-3m", "property": "magnetic ground state among collinear orders", "method": {"name": "r²SCAN+rVV10", "program": "dft", "known_error": "On compounds of Ce, Yb and the actinides in our tests, it told rightly whether a magnet has a net moment or is an antiferromagnet in 29 of 41, and gave moments to 30 of 43 that have no magnetic order."}, "notes": ["The moments are spins alone, and a site's is that within a sphere whose radius is about 0.4 of its atom's shortest bond.", "The values with spin–orbit coupling rest on a further run, with no atom moved and the spins started along c. All the others leave it out.", "Nearly all the compounds of Am and Fr from which the hull is built are copies of like elements' compounds, so a missing competing phase is likelier than usual.", "A partly filled 5f shell has several states in r²SCAN, and a calculation can end in one that is up to 0.1 eV per atom above the lowest, with another gap and another ranking of the magnetic orders. In our tests against measurement, r²SCAN bound trivalent americium too weakly, by about 0.8 eV for each Am atom, and tetravalent by 0.4. So it can make americium divalent where it really isn't.", "The moments on americium are the spins alone, without the orbital moment. In trivalent americium, the usual kind, the orbital moment cancels the spin, so americium may really have no moment.", "r²SCAN puts the filled 5f levels of americium too high and the empty ones too low, so the real gap may be much wider than r²SCAN's, as it was by 1.5 to 2 eV in our tests of three dioxides.", "With spin–orbit coupling a gap in r²SCAN+rVV10 is usually too narrow, so it needn't be nearer the real one than the gap without."], "caution": "Some of these results are doubtful; see the notes after them.", "values": {"magnetic_order": "ferromagnetic", "kind_of_order_is_decided_in_this_method": false, "net_moment_μB_per_formula_unit": 6.0, "magnetisation_T": 0.19, "site_moments_μB": {"Am": 5.71}, "with_spin_orbit": {"sizes_of_spin_moments_μB": {"Am": 5.52}, "net_spin_moment_μB_per_formula_unit": 5.83}, "without_it_on_the_same_k_points": {"sizes_of_spin_moments_μB": {"Am": 5.71}, "net_spin_moment_μB_per_formula_unit": 6.0}, "list_of_orders_from_another_structure_or_filling": [{"order": "parallel spins", "energy_meV_per_magnetic_atom": 0}, {"order": "spins opposed in 1/3 of the Am–Am pairs at 8.05 Å", "energy_meV_per_magnetic_atom": 0.1}, {"order": "spins opposed in all of the Am–Am pairs at 8.05 Å", "energy_meV_per_magnetic_atom": 0.3}]}, "structure": {"cell": {"a": 11.469}, "sites": [["Fr", "8c", 0.25, 0.25, 0.25], ["Rb", "4a", 0, 0, 0], ["Am", "4b", 0.5, 0.5, 0.5], ["Cl", "24e", 0.2658, 0, 0]], "relaxed_in": "r²SCAN+rVV10", "starting_structure": "a guess, made by putting other elements into another crystal's structure, with its cell estimated from like compounds, by learned potentials and a fit to DFT's volumes"}, "ground_state": {"method": "r²SCAN+rVV10", "program": "dft", "energy_above_hull_meV_per_atom": 40}, "notes_on_the_results": {"notes": ["By their coarse meshes of k-points, the list's energies can be several meV off.", "The runs in the list of orders had another structure, spin state or filling of the orbitals than the ground state, so their energies don't measure the coupling of its spins.", "The magnetic order is undecided, since the lowest states are too close to rank with confidence. One of them has opposed spins and no net moment, and the values are for another. The spins lie 8.0 Å or more apart and hardly couple, so they would be paramagnetic at all but the lowest temperatures.", "This is the lowest state found from ten collinear starts. The list's distances and energies, per Am, are from rougher runs with fewer k-points, on one structure close to the final one. With the two compared states relaxed and with the full k-points, the best other state lies 0.1 meV per Am higher. In the rougher runs, an opposed order at +0.3 meV per Am has a gap in r²SCAN+rVV10 that is 0.09 eV wider than parallel spins'.", "Parallel spins gain 278 meV per Am on leaving the crystal's symmetry, under which the electrons share a degenerate level's orbitals equally. That comes from filling some of those orbitals rather than others, together with the distortion, and mostly from the filling if the atoms hardly move.", "Spin–orbit coupling, which the search of orders leaves out, splits an f shell's levels by itself, so the real crystal may gain nothing by distorting.", "A distortion to a lower symmetry strains the crystal by up to 1.5%, which is averaged out in the structure that is given."]}}